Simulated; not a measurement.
{"formula": "Ca2Rh5InAs2", "space_group": "P4/mbm", "property": "Bader charges", "method": {"name": "r²SCAN, with Bader's analysis of the density", "program": "our DFT code", "known_error": "In our tests on over 100 crystals, our DFT code's and VASP's mean charges of an element differed by 0.01 e in the median, and by about 0.3 e at most, in perchlorates, where our DFT code's match a calculation with all the electrons."}, "notes": ["Sites are numbered by element in the order of the structure's list, and are given only where an element's atoms differ by 0.05 e or more.", "A Bader charge is not an oxidation state: in a salt it's usually smaller, and in an alloy it also counts how the atoms share the space.", "Our own script averages the atoms' charges, and gives any maximum of the density on a bond between two like atoms of a non-metal or metalloid to those atoms.", "Electrons between the atoms, as in an electride, count as an atom's unless the density has a maximum there."], "values": {"mean_charges_e": {"Ca": 1.37, "Rh": -0.56, "In": 0.41, "As": -0.18}, "charges_of_unlike_sites_e": {"Rh1": -0.47, "Rh2": -0.58}, "mean_basin_volumes_Å3": {"Ca": 12.3, "Rh": 19.7, "In": 18.4, "As": 15.2}}, "structure": {"cell": {"a": 9.85, "c": 3.543}, "sites": [["Ca", "4g", 0.1732, 0.6732, 0], ["Rh", "2c", 0, 0.5, 0.5], ["Rh", "8j", 0.0691, 0.2139, 0.5], ["In", "2a", 0, 0, 0], ["As", "4g", 0.3744, 0.8744, 0]], "relaxed_in": "r²SCAN", "starting_structure": "a calculated one from the Alexandria database"}, "ground_state": {"method": "r²SCAN", "program": "our DFT code", "energy_above_hull_meV_per_atom": 22, "magnetic_order": "none"}, "run_times": {"this_property": ["Our DFT code, r²SCAN single point with Bader charges (20 atoms, 252 k-points): 21 s on 16 vCPUs (Intel Xeon)."]}}